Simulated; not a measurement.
{"formula": "NaPuBe2H8", "space_group": "P-3", "property": "relaxed structure and formation energy", "method": {"name": "r²SCAN", "program": "dft", "known_error": "On compounds of Pa to Cm in our tests, with or without rVV10, it missed over 50 measured formation enthalpies by 0.07 to 0.08 eV per atom and 147 volumes by 2.2% on average."}, "notes": ["A learned potential took the relaxation's first steps, and DFT finished it. No distortion of lower symmetry was looked for, except any that an order of spins or orbitals brings, so the crystal may be unstable against one.", "The values with spin–orbit coupling rest on a further run, with no atom moved and the spins started along c. All the others leave it out. With Pa to Cm we haven't tested the coupling's effect on the formation energy against measurement, and it can differ much between functionals and between programs.", "The hull is built from a list of measured and predicted phases of these elements, in the same method. Most of those were relaxed by a learned potential and then loosely by DFT, which in a few left the potential's cell as it was.", "In our tests the cohesive energies of Th to Cm missed by up to 1 eV per atom.", "The density takes Pu's mass number as 244.", "The formation energy leaves out zero-point energy, which matters with so much hydrogen.", "A label such as H1 counts that element's sites, in the structure's order.", "Our list of phases has no other structure of this formula, so none was compared.", "A partly filled 5f shell has several states in r²SCAN, and a calculation can end in one that is up to 0.1 eV per atom above the lowest, with another gap and another ranking of the magnetic orders. In our tests, r²SCAN's volumes for metals with moments on plutonium ran from 6% too small to 10% too large.", "The moments on plutonium are the spins alone, without the orbital moment, which opposes the spin and is usually as large or larger. The real moments on plutonium, and their order, may be quite different, and in many such metals they vanish. With five 5f electrons plutonium's real moment is about 1 μB at most, and with six it is zero, so a larger spin here doesn't mean a larger real moment.", "Plutonium has no stable isotope, so this crystal is radioactive.", "r²SCAN can give a metal moments that are too large, or that the real one lacks, and can choose the wrong order."], "caution": "Some of these results are doubtful; see the notes after them.", "structure": {"cell": {"a": 4.505, "c": 7.181}, "sites": [["Na", "1a", 0, 0, 0], ["Pu", "1b", 0, 0, 0.5], ["Be", "2d", "1/3", "2/3", 0.2949], ["H", "2d", "1/3", "2/3", 0.4996], ["H", "6g", 0.0898, 0.3292, 0.2437]], "relaxed_in": "r²SCAN", "before_relaxation": {"source": "a calculated one from the Alexandria database", "left_out_as_compressed": true, "compared_with": "the relaxed cell, which is over 3% larger"}}, "values": {"formation_energy_eV_per_atom": -0.306, "energy_above_hull_meV_per_atom": 24, "cohesive_energy_eV_per_atom": 2.86, "band_gap_eV": 0.0, "states_at_fermi_level_per_eV_per_atom": 0.03, "unenhanced_sommerfeld_coefficient_mJ_per_K2_per_mol_of_atoms": 0.07, "density_g_per_cm3": 3.86, "volume_Å3_per_atom": 10.52, "magnetic_order": "ferromagnetic", "kind_of_order_is_decided_in_this_method": false, "net_moment_μB_per_formula_unit": 5.0, "formation_energy_with_spin_orbit_eV_per_atom": -0.291, "band_gap_with_spin_orbit_eV": 0.0, "states_at_fermi_level_with_spin_orbit_per_eV_per_atom": null, "dimensions_of_bonding": 3, "is_polar": false, "nearest_neighbours_Å": {"Be–H": 1.41, "Na–H": 2.2, "Pu–H": 2.27}, "neighbours": {"Na": "6 H at 2.20 Å", "Pu": "12 H (6 at 2.27 and 6 at 2.60 Å) [distorted PuH₁₂ cuboctahedron]", "Be": "4 H (3 at 1.41 and 1 at 1.47 Å) [BeH₄ tetrahedron, angles 105 to 113°]", "H1": "1 Be at 1.47 Å and 3 Pu at 2.60 Å", "H2": "1 Be at 1.41 Å, 1 Na at 2.20 Å and 1 Pu at 2.27 Å"}, "shortest_distances_of_other_pairs_Å": {"Pu–Be": 2.99, "Na–Be": 3.35, "Na–Pu": 3.59, "Be–Be": 3.93}, "lowest_mixture_of_other_formulas": [{"formula": "NaBeH3", "space_group": "P2_12_12_1", "share_of_atoms": 0.417, "formation_energy_eV_per_atom": -0.262, "structure_is_from": "our own calculations"}, {"formula": "PuH3", "space_group": "P6_3/mmc", "share_of_atoms": 0.333, "formation_energy_eV_per_atom": -0.592, "structure_is_from": "the Materials Project"}, {"formula": "BeH2", "space_group": "Ibam", "share_of_atoms": 0.25, "formation_energy_eV_per_atom": -0.09, "structure_is_from": "the Materials Project"}], "energy_above_that_mixture_meV_per_atom": 24}, "notes_on_the_results": {"notes": ["The states at the Fermi level are averaged over about 0.1 eV. Its bands overlap so little that this average may be what gives it most of them, so they and the Sommerfeld coefficient are only rough.", "Another state ties with parallel spins, which are shown by convention.", "Through its 6 H, Na shares faces with 2 Pu, and corners with 6 Be. Through its 12 H, Pu shares faces with 2 Na, and edges with 6 Pu and 6 Be. Through its 4 H, Be shares edges with 3 Pu, and corners with 3 Na.", "The formation energy is relative to bcc Na, distorted δ-Pu (not its usual form, antiferromagnetic in r²SCAN, unlike the real metal), hcp Be and H₂ molecules.", "The magnetic order is undecided, since the lowest states are too close to rank with confidence.", "Any gap is under 0.05 eV, as the valence and conduction bands touch or nearly do. DFT can miss strong correlation in the 5f bands of plutonium, so the real states at the Fermi level may be quite different.", "With spin–orbit coupling it has no gap, as the valence and conduction bands, of both spins together, overlap by at least 0.22 eV.", "Its bands, in r²SCAN, touch or overlap only slightly, and that functional can close a real gap.", "No value is given for the states at the Fermi level with spin–orbit coupling, since the states vary too steeply with energy there for an average to describe them."]}, "run_times": {"relaxation_and_ground_state": ["The learned potential PET-OMat, first guess at the structure, which DFT may not use (12 atoms): 10 s on 4 vCPUs (AMD EPYC).", "r²SCAN single point (12 atoms, 81 k-points, spin-polarised): 25 s on 4 vCPUs (Intel Xeon).", "r²SCAN single point, 8 runs (spin-polarised): from 7 s (12 atoms, 288 k-points, light settings) to 36 s (12 atoms, 847 k-points) on 16 vCPUs, summing to 2.7 min.", "r²SCAN relaxation (12 atoms, 375 k-points, spin-polarised, 7 steps): 55 s on 16 vCPUs (Intel Xeon).", "r²SCAN single point with band energies, 6 runs (12 atoms, 900 k-points, spin-polarised): from 22 s (bands at 45 k-points) to 46 s (bands at 376 k-points) on 16 vCPUs, summing to 3.3 min.", "r²SCAN single point with density of states (12 atoms, 196 k-points, 1,568-point k-mesh for the density of states, spin-polarised): 18 s on 16 vCPUs (Intel Xeon).", "r²SCAN+SOC single point with density of states (12 atoms, 196 k-points, 1,568-point k-mesh for the density of states): 1.7 min on 16 vCPUs (Intel Xeon).", "r²SCAN+SOC single point with band energies (12 atoms, 196 k-points, bands at 19 k-points): 44 s on 16 vCPUs (Intel Xeon).", "Together these used 2.6 vCPU-hours."]}}